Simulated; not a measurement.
{"formula": "Cu2SnSe2S", "space_group": "Cmc2_1", "property": "Seebeck coefficient against doping and temperature", "of": {"carriers": "holes"}, "method": {"name": "Boltzmann equation at a constant relaxation time, on r²SCAN's bands with spin–orbit coupling", "program": "The DFT code and BoltzTraP2 26.3.1", "known_error": "In our tests on six undoped semimetals at 300 K, it had the wrong sign in four, and missed the measured coefficients by 9 to 177 μV/K. In later tests with the DFT code on ScAs and WSi₂, whose bands overlap by over 1 eV, it had the right signs, and missed their small coefficients by up to 7 μV/K. In our tests on 18 doped crystals with gaps under 1 eV in r²SCAN, it missed 76 measured coefficients by 24 μV/K in the median, and nine in ten by under 100."}, "notes": ["BoltzTraP2 interpolated the bands from 158 k-points that symmetry leaves distinct, and misses further points near the edges by about 2 meV.", "The undoped values hang on the gap, and the coefficient above all on the assumption that electrons and holes have the same relaxation time.", "Each mass is that of one parabolic band with as many holes and the same conductivity or Seebeck coefficient. Those are of the holes alone, and count the undoped crystal's own among them.", "The values without an axis are for grains of all orientations side by side.", "While one sign of carrier conducts, the coefficient depends on how the relaxation time changes with energy, and not on its length. The second set of values has scattering in proportion to the density of states, which in doped crystals missed measurements by more, nearly always falling short, and sometimes had the wrong sign.", "Doping only moves the Fermi level in the static crystal's bands, which is crude at 10²¹ per cm³. Phonon drag and polarons are left out, and whether the crystal can be so doped or so heated isn't calculated.", "The remaining notes are on the crystal's structure and ground state.", "r²SCAN puts Cu's and Ag's filled d levels too high, so such a compound's gap is typically 0.6 to 1.1 eV too narrow, and can close."], "caution": "Some of these results are doubtful; see the notes after them.", "values": {"net_doping_per_cm3": [1e+18, 1e+19, 1e+20, 1e+21], "seebeck_coefficient_microvolt_per_K": {"300 K": [-67, 79, 171, 77], "600 K": [-71, -35, 194, 129], "900 K": [-68, -54, 83, 160]}, "seebeck_coefficient_with_scattering_by_density_of_states_microvolt_per_K": {"300 K": [-91, -141, -80, 31], "600 K": [-56, -70, -138, 3], "900 K": [-42, -47, -83, -78]}, "seebeck_coefficient_by_axis_microvolt_per_K": {"a": {"300 K": [-100, 36, 169, 67], "600 K": [-112, -89, 144, 123], "900 K": [-124, -115, -1, 156]}, "b": {"300 K": [-37, 114, 156, 72], "600 K": [-49, -8, 195, 118], "900 K": [-56, -41, 93, 144]}, "c": {"300 K": [-80, 57, 192, 84], "600 K": [-70, -33, 211, 140], "900 K": [-50, -36, 107, 174]}}, "conductivity_over_relaxation_time_1e18_per_ohm_m_s": {"300 K": [0.61, 0.52, 2.3, 19], "600 K": [2.0, 1.8, 2.5, 18], "900 K": [4.1, 4.0, 3.9, 17]}, "conductivity_over_relaxation_time_by_axis_1e18_per_ohm_m_s": {"a": {"300 K": [0.34, 0.25, 1.0, 7.1], "600 K": [1.3, 1.1, 1.1, 6.8], "900 K": [2.5, 2.4, 2.0, 6.5]}, "b": {"300 K": [0.71, 0.69, 3.3, 23], "600 K": [2.1, 2.0, 3.2, 21], "900 K": [4.3, 4.3, 4.4, 19]}, "c": {"300 K": [0.77, 0.6, 2.5, 27], "600 K": [2.6, 2.3, 3.2, 26], "900 K": [5.3, 5.2, 5.3, 25]}}, "undoped_seebeck_coefficient_microvolt_per_K": {"300 K": -78, "600 K": -75, "900 K": -69}, "undoped_seebeck_coefficient_with_scattering_by_density_of_states_microvolt_per_K": {"300 K": -83, "600 K": -55, "900 K": -42}, "undoped_seebeck_coefficient_by_axis_microvolt_per_K": {"a": {"300 K": -108, "600 K": -114, "900 K": -124}, "b": {"300 K": -52, "600 K": -53, "900 K": -57}, "c": {"300 K": -88, "600 K": -74, "900 K": -52}}, "undoped_conductivity_over_relaxation_time_1e18_per_ohm_m_s": {"300 K": 0.65, "600 K": 2.0, "900 K": 4.1}, "undoped_conductivity_over_relaxation_time_by_axis_1e18_per_ohm_m_s": {"a": {"300 K": 0.38, "600 K": 1.3, "900 K": 2.6}, "b": {"300 K": 0.75, "600 K": 2.1, "900 K": 4.4}, "c": {"300 K": 0.84, "600 K": 2.6, "900 K": 5.3}}, "undoped_carriers_of_each_sign_per_cm3": {"300 K": 2.7e+18, "600 K": 1.4e+19, "900 K": 5.2e+19}, "fermi_level_below_the_valence_band_top_eV": {"300 K": [-0.06, -0.03, 0.05, 0.18], "600 K": [-0.12, -0.1, -0.01, 0.16], "900 K": [-0.14, -0.13, -0.07, 0.13]}, "conductivity_mass_in_electron_masses": {"300 K": [1.1, 1.2, 1.2, 1.5], "600 K": [1.4, 1.4, 1.4, 1.6], "900 K": [1.5, 1.5, 1.5, 1.7]}, "seebeck_mass_in_electron_masses": {"300 K": [1.4, 1.5, 1.7, 2.7], "600 K": [2.0, 2.0, 2.1, 2.5], "900 K": [2.3, 2.3, 2.3, 2.4]}, "highest_power_factor_over_relaxation_time_1e10_W_per_m_K2_s": {"300 K": 11, "600 K": 30, "900 K": 43}, "doping_at_that_power_factor_per_cm3": {"300 K": 9e+20, "600 K": 1e+21, "900 K": 1e+21}, "seebeck_coefficient_at_that_power_factor_microvolt_per_K": {"300 K": 83, "600 K": 129, "900 K": 160}, "with_a_coefficient_of_at_least_100_microvolt_per_K": {"highest_power_factor_over_relaxation_time_1e10_W_per_m_K2_s": {"300 K": 11}, "doping_at_that_power_factor_per_cm3": {"300 K": 5e+20}, "seebeck_coefficient_at_that_power_factor_microvolt_per_K": {"300 K": 101}}, "gap_of_these_bands_eV": 0.02}, "structure": {"cell": {"a": 11.882, "b": 6.837, "c": 6.547}, "sites": [["Cu", "8b", 0.159, 0.1734, 0], ["Sn", "4a", 0, 0.3231, 0.5046], ["Se", "8b", 0.1769, 0.1563, 0.6335], ["S", "4a", 0, 0.3218, 0.115]], "relaxed_in": "r²SCAN", "starting_structure": "a calculated one from the Alexandria database"}, "ground_state": {"method": "r²SCAN", "program": "dft", "energy_above_hull_meV_per_atom": 40, "magnetic_order": "none"}, "notes_on_the_results": {"notes": ["The undoped crystal's own electrons and holes change the coefficient by 10 μV/K or more up to 10¹⁹ per cm³ at 300 K, up to 10²⁰ at 600 K and up to 10²⁰ at 900 K, and the second set's often at heavier doping and lower temperature too. Those values, of which some even have their sign reversed, hang on the gap, and on giving electrons and holes the same relaxation time. r²SCAN usually makes a gap too narrow. HSE06 gives these bands a gap of 0.43 eV.", "The bands have a gap of 0.02 eV, against a gap or overlap of under 0.05 eV without spin–orbit coupling. A narrow gap or an overlap can change much with the method, and these results with it.", "Within 0.3 eV of their top, the valence bands have maxima at a point near k = (0.05, 0.02, 0) (one valley, in one spin–orbit branch), at Γ (one valley, in one spin–orbit branch, 0.02 eV lower), at a point near k = (0.17, 0, 0) (2 valleys, in one spin–orbit branch, 0.10 eV lower) and at a point near k = (1, 0.23, 0) (2 valleys, in one spin–orbit branch, 0.16 eV lower). Here k is in the reciprocal axes of the conventional cell. Valleys with a barrier of under 15 meV between them count as one. Where the coupling parts the spins, a valley that is named for a point may lie beside it.", "If the real crystal has a gap, even HSE06 may leave it too narrow or closed, since the structure was relaxed without one, which can move the bonds that set it.", "The highest power factor is sought among the dopings of 10¹⁷ to 10²¹ per cm³ that give the coefficient the carriers' own sign, and leave the Fermi level within 0.5 eV of the gap. At 600 and 900 K it is still rising at one of those limits. At 300 K its coefficient is under 100 μV/K in size, so the carriers' own conduction of heat would leave a poor thermoelectric."]}, "run_times": {"this_property": ["r²SCAN+SOC single point with band energies, 4 runs (12 atoms, 200 k-points): from 39 s (bands at 18 k-points) to 86 s (bands at 102 k-points) on 16 vCPUs (AMD EPYC), summing to 3.9 min.", "BoltzTraP2, band interpolation and Boltzmann transport (12 atoms, 14 bands, 158 irreducible k-points): 11 s on 4 vCPUs (AMD EPYC).", "BoltzTraP2, band interpolation and search for valleys (12 atoms, 14 bands, 158 irreducible k-points): 9 s on 4 vCPUs (AMD EPYC).", "Together these used 64 vCPU-minutes."]}}